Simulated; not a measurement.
{"formula": "CsMn4O8", "space_group": "C2/m", "property": "band gap and magnetic moments under pressure", "method": {"name": "r²SCAN+U (U = 1.7 eV on Mn), from cells of slightly less and more volume with the shape and atoms relaxed, at 0 K", "program": "dft", "known_error": "In our tests of r²SCAN on nine mostly stiff crystals without moments, the gap's dE/d ln V was on average 1.0 eV from the measured one and its dE/dP 7 meV per GPa, though a soft crystal's error per GPa can be many times that, and those tests say nothing of a magnet's slopes."}, "notes": ["The remaining notes are on the crystal's structure and ground state.", "In our tests on oxides, the gap in r²SCAN with a U missed measured ones by 0.5 eV on average, and was about as often too wide as too narrow.", "r²SCAN+U can choose the wrong magnetic order, or give one to a crystal that really has none."], "caution": "Some of these results are doubtful; see the notes after them.", "values": {"gap_slope_with_pressure_meV_per_GPa": -11.6, "gap_slope_with_log_volume_eV": 0.47, "least_direct_gap_slope_with_log_volume_eV": 0.68, "log_moment_slope_with_log_volume": 0.19, "hydrostatic_bulk_modulus_GPa": 40.2}, "structure": {"cell": {"a": 10.14, "b": 5.711, "c": 7.946, "beta": 113.66}, "sites": [["Cs", "2a", 0, 0, 0], ["Mn", "2c", 0, 0, 0.5], ["Mn", "2d", 0, 0.5, 0.5], ["Mn", "4f", 0.25, 0.25, 0.5], ["O", "4i", 0.2074, 0, 0.6344], ["O", "4i", 0.2725, 0, 0.36], ["O", "8j", 0.0441, 0.2463, 0.3692]], "relaxed_in": "r²SCAN+U (U = 1.7 eV on Mn)", "starting_structure": "a calculated one, made by putting other elements into a structure from the Materials Project or the Crystallography Open Database and relaxing it with the learned potential PET-OMat"}, "ground_state": {"method": "r²SCAN+U", "program": "dft", "energy_above_hull_meV_per_atom": 15, "band_gap_eV": 0.59, "magnetic_order": "ferrimagnetic", "kind_of_order_is_decided_in_this_method": false}, "notes_on_the_results": {"notes": ["With 2% less and more volume (steps of 0.02 in ln V), and the shape and atoms relaxed, in the same magnetic order, the pressure changes by +0.86 and −0.75 GPa, which is a bulk modulus of 40.2 GPa. Each 1% of volume changes a by 0.14%, b by 0.12% and c by 0.75%, and the angles too.", "The r²SCAN+U gap changes by −10 meV when squeezed and by +9 meV when stretched, so dE/d ln V is 0.47 eV and dE/dP is −11.6 meV per GPa.", "The least direct gap changes by −14 meV when squeezed and by +13 meV when stretched, so its dE/d ln V is 0.68 eV and its dE/dP is −16.9 meV per GPa.", "The integral of the spin density's size, which is 1.06 μB per atom, changes by −0.38% when squeezed and by +0.37% when stretched, so d ln m/d ln V is 0.19. The net moment doesn't change.", "A slope of under 1 eV in the volume is within the method's error, so even its sign is unsure.", "The remaining notes are on the crystal's structure and ground state.", "The magnetic order is undecided, since the lowest states are too close to rank with confidence."]}, "run_times": {"this_property": ["r²SCAN+U relaxation in a fixed cell, 9 runs (13 atoms, 200 k-points, spin-polarised): from 15 s (1 step) to 62 s (5 steps) on 16 vCPUs (Intel Xeon), summing to 5.4 min.", "r²SCAN+U single point with band energies, 3 runs (13 atoms, 200 k-points, bands at 55 k-points, spin-polarised): 10 to 22 s each on 16 vCPUs, summing to 54 s.", "Together these used 1.7 vCPU-hours."]}}